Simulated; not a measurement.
{"formula": "Ca3SiO5", "space_group": "R3m", "property": "Seebeck coefficient against doping and temperature", "of": {"carriers": "electrons"}, "method": {"name": "Boltzmann equation at a constant relaxation time, on r²SCAN's bands with spin–orbit coupling", "program": "The DFT code and BoltzTraP2 26.3.1", "known_error": "In our only tests with gaps over 1 eV in r²SCAN, on three oxides and TiCoSb, whose gaps reach 2.2 eV, it fell short of all 14 measured coefficients, typically by a third. Our checks add no k-points between the lines that a note describes, so a value can occasionally be off by several times what they show, above all where many bands cross near an edge, as in a supercell."}, "notes": ["Each mass is that of one parabolic band with as many electrons and the same conductivity or Seebeck coefficient.", "The values without an axis are for grains of all orientations side by side.", "While one sign of carrier conducts, the coefficient depends on how the relaxation time changes with energy, and not on its length. The second set of values has scattering in proportion to the density of states, which in doped crystals missed measurements by more, nearly always falling short, and sometimes had the wrong sign.", "The highest power factor is sought among the dopings of 10¹⁷ to 10²¹ per cm³ that give the coefficient the carriers' own sign, and leave the Fermi level within 0.5 eV of the gap.", "Doping only moves the Fermi level in the static crystal's bands, which is crude at 10²¹ per cm³. Phonon drag and polarons are left out, and whether the crystal can be so doped or so heated isn't calculated.", "The remaining notes are on the crystal's structure and ground state.", "The gap in r²SCAN is typically 20 to 30% too narrow, by our tests."], "caution": "Some of these results are doubtful; see the notes after them.", "structure": {"cell": {"a": 7.028, "c": 25.459}, "sites": [["Ca", "9b", 0.158, 0.842, 0], ["Ca", "9b", 0.1745, 0.8255, 0.5463], ["Ca", "9b", 0.1749, 0.8251, 0.7792], ["Si", "3a", 0, 0, 0.2274], ["Si", "3a", 0, 0, 0.4492], ["Si", "3a", 0, 0, 0.6609], ["O", "3a", 0, 0, 0.0656], ["O", "3a", 0, 0, 0.2909], ["O", "3a", 0, 0, 0.3862], ["O", "3a", 0, 0, 0.5955], ["O", "3a", 0, 0, 0.8141], ["O", "3a", 0, 0, 0.9413], ["O", "9b", 0.1256, 0.8744, 0.6833], ["O", "9b", 0.2061, 0.7939, 0.8747], ["O", "9b", 0.2084, 0.7916, 0.1393]], "relaxed_in": "r²SCAN", "starting_structure": "a calculated one from the Materials Project"}, "values": {"net_doping_per_cm3": [1e+18, 1e+19, 1e+20, 1e+21], "seebeck_coefficient_microvolt_per_K": {"300 K": [-411, -219, -72, null], "600 K": [-502, -306, -130, null], "900 K": [-555, -358, -173, null]}, "seebeck_coefficient_with_scattering_by_density_of_states_microvolt_per_K": {"300 K": [-364, -176, -44, null], "600 K": [-451, -256, -88, null], "900 K": [-501, -305, -123, null]}, "seebeck_coefficient_by_axis_microvolt_per_K": {"a": {"300 K": [-411, -220, -73, null], "600 K": [-502, -307, -132, null], "900 K": [-557, -360, -176, null]}, "c": {"300 K": [-410, -219, -72, null], "600 K": [-500, -304, -128, null], "900 K": [-551, -354, -167, null]}}, "conductivity_over_relaxation_time_1e18_per_ohm_m_s": {"300 K": [0.052, 0.52, 4.8, null], "600 K": [0.049, 0.49, 4.7, null], "900 K": [0.047, 0.46, 4.4, null]}, "conductivity_over_relaxation_time_by_axis_1e18_per_ohm_m_s": {"a": {"300 K": [0.053, 0.52, 4.9, null], "600 K": [0.05, 0.5, 4.8, null], "900 K": [0.048, 0.48, 4.6, null]}, "c": {"300 K": [0.05, 0.5, 4.7, null], "600 K": [0.048, 0.47, 4.5, null], "900 K": [0.044, 0.44, 4.2, null]}}, "fermi_level_above_the_conduction_band_bottom_eV": {"300 K": [-0.06, 0.01, 0.14, null], "600 K": [-0.17, -0.05, 0.12, null], "900 K": [-0.31, -0.13, 0.09, null]}, "conductivity_mass_in_electron_masses": {"300 K": [0.54, 0.55, 0.58, null], "600 K": [0.57, 0.57, 0.6, null], "900 K": [0.6, 0.61, 0.63, null]}, "seebeck_mass_in_electron_masses": {"300 K": [0.52, 0.53, 0.54, null], "600 K": [0.53, 0.53, 0.54, null], "900 K": [0.54, 0.54, 0.54, null]}, "highest_power_factor_over_relaxation_time_1e10_W_per_m_K2_s": {"300 K": 2.9, "600 K": 8.0, "900 K": 14}, "doping_at_that_power_factor_per_cm3": {"300 K": 3e+19, "600 K": 9e+19, "900 K": 1e+20}, "seebeck_coefficient_at_that_power_factor_microvolt_per_K": {"300 K": -131, "600 K": -138, "900 K": -146}, "gap_of_these_bands_eV": 4.29}, "ground_state": {"method": "r²SCAN", "program": "dft", "energy_above_hull_meV_per_atom": 60, "magnetic_order": "none"}, "notes_on_the_results": {"notes": ["The bands have a gap of 4.29 eV, against a gap of 4.29 eV without spin–orbit coupling.", "Within 0.3 eV of their bottom, the conduction bands have minima at Γ (one valley).", "The sums count the calculated bands' states within 1.2 eV of the band edges, with BoltzTraP2's limit on the Fermi function's argument (fd._FD_XMAX) set to 60. For the second set, our script finds the mean squared velocity at each energy in bins of 0.005 meV, on up to eight randomly shifted k-meshes.", "BoltzTraP2 interpolated the bands from 264 k-points that symmetry leaves distinct, and misses further points near the edges by about 1 meV. The crystal's lattice planes lie up to 8.5 Å apart, so each k-point near a band edge was put on a line of 16 across the zone, at right angles to those planes. As a check, the sums were repeated with lines of half as many, and with a Fourier series that is smoother from one line to the next, each time with other random shifts. That changes the given tables of Seebeck coefficients and conductivities by 1% or less, with a coefficient's size taken as at least 86 μV/K and at most 500.", "A null Seebeck coefficient at one doping is where the Fermi level would lie over 0.5 eV beyond the gap, which wasn't calculated.", "The remaining notes are on the crystal's structure and ground state.", "Another structure of this formula, one from the Materials Project in space group P-1, lies 44 meV per atom below the crystal."]}, "run_times": {"this_property": ["r²SCAN+SOC single point with band energies, 5 runs (27 atoms, 36 k-points): from 20 s (bands at 3 k-points) to 7.6 min (bands at 114 k-points) on 16 vCPUs, summing to 15 min.", "BoltzTraP2, band interpolation and Boltzmann transport, 3 runs (27 atoms, 38 bands): from 29 s (136 irreducible k-points) to 31 s (264 irreducible k-points) on 4 vCPUs (Intel Xeon), summing to 90 s.", "BoltzTraP2, band interpolation and search for valleys (27 atoms, 38 bands, 41 irreducible k-points): 2 s on 4 vCPUs (AMD EPYC).", "Together these used 4.1 vCPU-hours."]}}